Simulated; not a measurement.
{"formula": "Li3Mn(PO4)2", "space_group": "C2/c", "property": "orbital make-up of the electronic states", "method": {"name": "r²SCAN+U (U = 1.7 eV on Mn), with Löwdin's projections of the states", "program": "our DFT code", "known_error": "In our tests on eleven compounds of Cr to Ni, VASP's U, which acts on other orbitals than our DFT code's, gave the d states 1 to 9 points more of the valence edge, in one made the lowest empty state another band's, and moved the d states' centre up by up to 0.4 eV and the anion's p down by up to 0.6 in the five where those were compared, while another choice of orbitals often changes a share by 10 to 60% of itself."}, "notes": ["Our DFT code projects the states on free atoms' orbitals, made orthogonal by Löwdin's method, and our own script averages over energy, so counts and shares are approximate.", "A shell's centre is the mean energy of the middle 80% of its filled states, over all its element's atoms, and its marks are the means around their 10% and 90% points. Its count includes its share of the bonds, so a formally empty shell has one too.", "What a shell has below the lowest energy that is counted, as in the 2s bands of N, O and F, is left out, so its count can be short.", "Energies are from the valence-band top, and states are counted down to −12 eV. A shell may have gaps between its marks, so its centre is a mean and needn't be a level. Weight in a distant band can pull a mark far out, and the centre too.", "The U lowers the filled states of the shell that it acts on and raises the empty ones, so these figures depend on its size.", "The shares of the highest filled and the lowest empty state are means over any states that are degenerate with them. Those within 0.3 eV can differ, since a flatter band nearby can outweigh that state.", "The rest of the states lies in shells that aren't named, such as most elements' outer s, or in no orbital, as between the atoms. Most metals' empty p shells aren't projected on, so their neighbours' counts and shares take in part of that weight.", "The remaining notes are on the crystal's structure and ground state.", "In our tests on oxides, the gap in r²SCAN with a U missed measured ones by 0.5 eV on average, and was about as often too wide as too narrow.", "r²SCAN+U can choose the wrong magnetic order, or give one to a crystal that really has none."], "caution": "The crystal's structure or ground state is in some doubt; see the notes after the results.", "structure": {"cell": {"a": 8.868, "b": 4.66, "c": 13.638, "beta": 99.76}, "sites": [["Li", "4e", 0, 0.0146, 0.25], ["Li", "8f", 0.1672, 0.4931, 0.6643], ["Mn", "4a", 0, 0, 0], ["P", "8f", 0.1569, 0.4952, 0.3833], ["O", "8f", 0.0379, 0.264, 0.8586], ["O", "8f", 0.1099, 0.3196, 0.4683], ["O", "8f", 0.1676, 0.3004, 0.294], ["O", "8f", 0.1843, 0.1418, 0.0839]], "relaxed_in": "r²SCAN+U (U = 1.7 eV on Mn)", "starting_structure": "a calculated one from the Alexandria database"}, "values": {"filled_shells": {"Mn 3d": {"electrons_per_atom": 4.9, "centre_eV": -3.53, "lower_mark_eV": -6.3, "upper_mark_eV": -0.9}, "P 3p": {"electrons_per_atom": 1.1, "centre_eV": -5.57, "lower_mark_eV": -6.7, "upper_mark_eV": -3.1}, "O 2p": {"electrons_per_atom": 5.1, "centre_eV": -3.28, "lower_mark_eV": -6.7, "upper_mark_eV": -1.0}}, "shares_within_0.3_eV_of_the_valence_band_top_percent": {"O 2p": 71, "Mn 3d": 26, "P 3p": 1, "the rest": 3}, "shares_within_0.3_eV_of_the_conduction_band_bottom_percent": {"Mn 3d": 57, "O 2p": 32, "P 3p": 2, "the rest": 9}, "shares_of_the_highest_filled_state_percent": {"O 2p": 75, "Mn 3d": 23, "the rest": 2}, "shares_of_the_lowest_empty_state_percent": {"Mn 3d": 57, "O 2p": 32, "P 3p": 2, "the rest": 9}, "other_spins_edge_below_the_valence_band_top_eV": 0.63, "other_spins_edge_above_the_conduction_band_bottom_eV": 1.79, "top_and_bottom_have_opposite_spins": false}, "ground_state": {"method": "r²SCAN+U", "program": "our DFT code", "energy_above_hull_meV_per_atom": 19, "magnetic_order": "ferromagnetic", "kind_of_order_is_decided_in_this_method": false}, "notes_on_the_results": {"notes": ["The remaining notes are on the crystal's structure and ground state.", "The magnetic order is undecided, since the lowest states are too close to rank with confidence.", "The gap depends on the order: in r²SCAN+U and on the same k-points, another state, with opposed spins and no net moment, has a gap that is 0.06 eV wider.", "The electrons with a U may settle in several states, and this is the lowest that a search found in this cell."]}, "run_times": {"this_property": ["Our DFT code, r²SCAN+U single point with density of states (28 atoms, 108 k-points, 980-point k-mesh for the density of states, spin-polarised): 2.7 min on 16 vCPUs (Intel Xeon)."]}}